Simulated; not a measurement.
{"formula": "HoTiSi", "space_group": "P4/nmm", "property": "electric field gradients and quadrupole couplings", "method": {"name": "r²SCAN", "program": "our DFT code", "known_error": "In our tests on 74 crystals, none a known magnet or with a U, 83 quadrupole couplings lay typically 10% from the measured ones, but small ones can be far off, and in four salts with nearly degenerate d orbitals Fe's Mössbauer splittings were mostly 1.6 to 3 times too large."}, "notes": ["The gradients are for atoms at rest. Vzz is the tensor's principal value of largest size. A coupling is the size of eQVzz/h, for the isotope's tabulated quadrupole moment Q (Stone, IAEA, INDC(NDS)-0833, 2021).", "The gradients are those of the magnetic state, whose order, uneven filling of the orbitals or slight distortion can give a site a gradient or an asymmetry that the structure's symmetry forbids. Where it makes a site's atoms differ, the largest is given. An NQR line leaves out the hyperfine field of that order, which would split it.", "In our tests on five metals of lanthanides with 4f in the core, each relaxed in both codes, our DFT code's and VASP's gradients at atoms other than the lanthanide and Pt differed by up to a quarter, and small ones and their asymmetries by more.", "Any hyperfine field from the 4f moments of Ho is left out.", "The remaining notes are on the crystal's structure and ground state.", "Ho is calculated as trivalent, with its 4f electrons held in the core, so their moment and levels are left out. Its PAW file is pslibrary's, regenerated with an added f projector that was set by agreement with VASP.", "r²SCAN can give a metal moments that are too large, or that the real one lacks, and can choose the wrong order."], "caution": "Some of these results are doubtful; see the notes after them.", "structure": {"origin_choice": 2, "cell": {"a": 4.002, "c": 7.605}, "sites": [["Ho", "2c", 0.25, 0.25, 0.3483], ["Ti", "2a", 0.75, 0.25, 0], ["Si", "2c", 0.25, 0.25, 0.7608]], "relaxed_in": "r²SCAN", "starting_structure": "a calculated one from the Materials Project"}, "values": {"sites": {"Ho": {"Vzz_1e21_V_per_m2": null}, "Ti": {"Vzz_1e21_V_per_m2": -0.92, "asymmetry": 0.0, "Vzz_axis": "along c", "isotope": "49Ti", "quadrupole_coupling_size_MHz": 5.47, "highest_NQR_line_MHz": 1.17}, "Si": {"Vzz_1e21_V_per_m2": 0.38, "asymmetry": 0.0}}}, "ground_state": {"method": "r²SCAN", "program": "our DFT code", "energy_above_hull_meV_per_atom": 0, "magnetic_order_without_4f_moments": "ferromagnetic"}, "notes_on_the_results": {"notes": ["In 10²¹ V/m², Vzz comes out as −6.71 (asymmetry 0.00) at Ho. That isn't given as a value, since the 4f electrons are frozen as a round shell, which leaves out their own gradient.", "At Si, a coarser mesh of k-points may change the gradient by up to a quarter, or by 0.04 × 10²¹ V/m² where it is small."]}, "run_times": {"this_property": ["Our DFT code, r²SCAN single point with electric field gradients, 2 runs (6 atoms, spin-polarised): 18 s (1,452 k-points) and 40 s (3,150 k-points) on 16 vCPUs (AMD EPYC)."]}}